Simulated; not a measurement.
{"formula": "Ba8Sb5Br", "space_group": "I-4", "property": "orbital make-up of the electronic states", "method": {"name": "r²SCAN+rVV10, with Löwdin's projections of the states", "program": "our DFT code", "known_error": "In our tests on 61 crystals, our DFT code and VASP agreed within 0.05 eV on a centre and 1 point on a share nine times in ten, but another choice of orbitals often changes a share by 10 to 60% of itself, and typically moves a centre by 0.1 eV, or by 0.3 for an early metal's d and 0.7 for a metal's p."}, "notes": ["Our DFT code projects the states on free atoms' orbitals, made orthogonal by Löwdin's method, and our own script averages over energy, so counts and shares are approximate.", "A shell's centre is the mean energy of the middle 80% of its filled states, over all its element's atoms, and its marks are the means around their 10% and 90% points. Its count includes its share of the bonds, so a formally empty shell has one too.", "Energies are from the valence-band top, and states are counted down to −17 eV. A shell may have gaps between its marks, so its centre is a mean and needn't be a level. Weight in a distant band can pull a mark far out, and the centre too.", "The shares of the highest filled and the lowest empty state are means over any states that are degenerate with them. Those within 0.3 eV can differ, since a flatter band nearby can outweigh that state.", "The rest of the states lies in shells that aren't named, such as most elements' outer s, or in no orbital, as between the atoms. Most metals' empty p shells aren't projected on, so their neighbours' counts and shares take in part of that weight.", "The empty d shell of Ba is projected on for the shares, and not for the counts.", "The d shell of Ba is wide enough to take in part of the neighbours' states, so its weight in the filled states can be too high.", "These states are calculated without spin–orbit coupling, which would split Ba 5p, Br 4p and Sb 5p.", "The remaining notes are on the crystal's structure and ground state.", "Without spin–orbit coupling, a narrow gap in r²SCAN+rVV10 of a compound of Sb, Te, Hg or Tl can be too wide as well as too narrow.", "With spin–orbit coupling a gap in r²SCAN+rVV10 is usually too narrow, so it needn't be nearer the real one than the gap without."], "structure": {"cell": {"a": 10.415, "c": 10.441}, "sites": [["Ba", "8g", 0.0734, 0.317, 0.9362], ["Ba", "8g", 0.0746, 0.1727, 0.302], ["Sb", "2a", 0, 0, 0], ["Sb", "8g", 0.1289, 0.2481, 0.6209], ["Br", "2c", 0, 0.5, 0.25]], "relaxed_in": "r²SCAN+rVV10", "starting_structure": "a calculated one from the Open Quantum Materials Database"}, "values": {"filled_shells": {"Ba 5p": {"electrons_per_atom": 6.0, "centre_eV": -13.53, "lower_mark_eV": -13.9, "upper_mark_eV": -13.3}, "Sb 5s": {"electrons_per_atom": 1.8, "centre_eV": -7.72, "lower_mark_eV": -8.0, "upper_mark_eV": -7.6}, "Sb 5p": {"electrons_per_atom": 5.0, "centre_eV": -0.93, "lower_mark_eV": -1.7, "upper_mark_eV": -0.3}, "Br 4p": {"electrons_per_atom": 5.8, "centre_eV": -4.71, "lower_mark_eV": -4.8, "upper_mark_eV": -4.7}}, "shares_within_0.3_eV_of_the_valence_band_top_percent": {"Sb 5p": 73, "Ba 5d": 22, "the rest": 4}, "shares_within_0.3_eV_of_the_conduction_band_bottom_percent": {"Ba 5d": 88, "Sb 5p": 3, "Sb 5s": 1, "the rest": 7}, "shares_of_the_highest_filled_state_percent": {"Sb 5p": 77, "Ba 5d": 16, "Br 4p": 2, "the rest": 5}, "shares_of_the_lowest_empty_state_percent": {"Ba 5d": 89, "Sb 5s": 1, "Sb 5p": 1, "the rest": 9}}, "ground_state": {"method": "r²SCAN+rVV10", "program": "our DFT code", "energy_above_hull_meV_per_atom": 0, "magnetic_order": "none"}, "notes_on_the_results": {"notes": ["The highest energy at which Ba 5p holds most of the states is −13.23 eV, and the next band begins 5.05 eV above that."]}, "run_times": {"this_property": ["Our DFT code, r²SCAN+rVV10 single point with density of states, 2 runs (14 atoms, 4×4×4 k-mesh, 8×8×8 k-mesh for the density of states): 2.4 to 2.8 min each on 16 vCPUs (Intel Xeon).", "Of these, the runs added for the analysis of the shells (methods run: r²SCAN+rVV10) used 45 vCPU-minutes.", "Of these, the runs added for the analysis of the band edges (methods run: r²SCAN+rVV10) used 39 vCPU-minutes.", "A calculation may also rest on runs that weren't added for it."]}}